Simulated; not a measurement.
{"series": "The ions of TaH3X (X doubly bound), in the gas", "what_changes": "the ligand X", "about": "These values are gathered from the members' own records, and the series may have further members that aren't given here. A pair of members is compared in the methods that have both. The methods disagree on it if two put it in opposite orders, each by more than any stated margin, and it's otherwise too close to tell if one is within that margin. Signs are counted likewise. A percentage is null where the mean size is within the margin. Agreement between methods doesn't show that they're right.", "quantities": [{"quantity": "the vertical ionisation energy, in eV", "methods_and_checks": ["Single points in PySCF, in a triple-zeta basis with diffuse functions (quadruple zeta for CCSD(T)), on ωB97X-D3(BJ) structures, with a shared spin–orbit shift and, unless the value is vertical, zero-point energy. A member may never have been made. The check that follows covers only the members that are marked as within it. On 24 measured vertical ionisation energies of transition metals' compounds (d⁰ and d¹⁰ halides and oxides, metallocenes and two carbonyls), ωB97M-V is off by a mean of 0.22 eV (2.3%), which passes the limit of 5% that was set beforehand, as do its trends."], "members": [{"member": "Ta(NEt)H3 (X = NEt, ethylimido)", "ωB97M-V": 9.7, "PBE0-D3(BJ)": 9.57, "r²SCAN-D4": 9.49, "B2GP-PLYP-D3(BJ)": 10.0, "CCSD(T)": 10.02}, {"member": "Ta(NtBu)H3 (X = NtBu, tert-butylimido)", "ωB97M-V": 9.54, "PBE0-D3(BJ)": 9.37, "r²SCAN-D4": 9.28, "B2GP-PLYP-D3(BJ)": 9.82, "CCSD(T)": 9.83}], "agreement": {"margin": 0.05, "all methods": {"on_each_member's_sign": {"agree": 2, "disagree": 0}, "on_each_pair's_order": {"agree": 1, "disagree": 0}}, "PBE0-D3(BJ) against ωB97M-V": {"on_each_member's_sign": {"agree": 2, "disagree": 0}, "on_each_pair's_order": {"agree": 1, "disagree": 0}, "mean_difference": -0.15, "mean_absolute_difference_as_percent_of_the_mean_size": 1.6, "mean_absolute_difference_in_changes_between_members_as_percent_of_their_mean_size": 25.0}, "r²SCAN-D4 against ωB97M-V": {"on_each_member's_sign": {"agree": 2, "disagree": 0}, "on_each_pair's_order": {"agree": 1, "disagree": 0}, "mean_difference": -0.235, "mean_absolute_difference_as_percent_of_the_mean_size": 2.4, "mean_absolute_difference_in_changes_between_members_as_percent_of_their_mean_size": 31.3}, "B2GP-PLYP-D3(BJ) against ωB97M-V": {"on_each_member's_sign": {"agree": 2, "disagree": 0}, "on_each_pair's_order": {"agree": 1, "disagree": 0}, "mean_difference": 0.29, "mean_absolute_difference_as_percent_of_the_mean_size": 3.0, "mean_absolute_difference_in_changes_between_members_as_percent_of_their_mean_size": 12.5}, "CCSD(T) against ωB97M-V": {"on_each_member's_sign": {"agree": 2, "disagree": 0}, "on_each_pair's_order": {"agree": 1, "disagree": 0}, "mean_difference": 0.305, "mean_absolute_difference_as_percent_of_the_mean_size": 3.2, "mean_absolute_difference_in_changes_between_members_as_percent_of_their_mean_size": 18.7}}}, {"quantity": "the adiabatic ionisation energy, in eV", "methods_and_checks": ["Single points in PySCF, in a triple-zeta basis with diffuse functions (quadruple zeta for CCSD(T)), on ωB97X-D3(BJ) structures, with a shared spin–orbit shift and, unless the value is vertical, zero-point energy. A member may never have been made. Each ion has the lowest form that any start reached. Other isomers weren't searched for, and may lie lower. The check that follows covers only the members that are marked as within it. On 23 measured adiabatic ionisation energies of transition metals' compounds (small oxides, carbonyls, Cp compounds and three monofluorides), ωB97M-V is off by a mean of 0.22 eV (2.9%), which passes the limit of 5% that was set beforehand, as do its trends."], "members": [{"member": "Ta(NEt)H3 (X = NEt, ethylimido)", "ωB97M-V": 9.24, "PBE0-D3(BJ)": 9.13, "r²SCAN-D4": 9.06, "B2GP-PLYP-D3(BJ)": 9.51, "CCSD(T)": 9.53}, {"member": "Ta(NtBu)H3 (X = NtBu, tert-butylimido)", "note": "Ta(NtBu)H3⁺ has 1 new N–H contact at a bonding distance (1.03 Å). So this value isn't comparable with an intact ion's.", "ωB97M-V": 8.01, "PBE0-D3(BJ)": 7.98, "r²SCAN-D4": 8.05, "B2GP-PLYP-D3(BJ)": 8.26, "CCSD(T)": 8.28}], "agreement": {"margin": 0.05, "all methods": {"on_each_member's_sign": {"agree": 2, "disagree": 0}, "on_each_pair's_order": {"agree": 1, "disagree": 0}}, "PBE0-D3(BJ) against ωB97M-V": {"on_each_member's_sign": {"agree": 2, "disagree": 0}, "on_each_pair's_order": {"agree": 1, "disagree": 0}, "mean_difference": -0.07, "mean_absolute_difference_as_percent_of_the_mean_size": 0.8, "mean_absolute_difference_in_changes_between_members_as_percent_of_their_mean_size": 6.5}, "r²SCAN-D4 against ωB97M-V": {"on_each_member's_sign": {"agree": 2, "disagree": 0}, "on_each_pair's_order": {"agree": 1, "disagree": 0}, "mean_difference": -0.07, "mean_absolute_difference_as_percent_of_the_mean_size": 1.3, "mean_absolute_difference_in_changes_between_members_as_percent_of_their_mean_size": 17.9}, "B2GP-PLYP-D3(BJ) against ωB97M-V": {"on_each_member's_sign": {"agree": 2, "disagree": 0}, "on_each_pair's_order": {"agree": 1, "disagree": 0}, "mean_difference": 0.26, "mean_absolute_difference_as_percent_of_the_mean_size": 3.0, "mean_absolute_difference_in_changes_between_members_as_percent_of_their_mean_size": 1.6}, "CCSD(T) against ωB97M-V": {"on_each_member's_sign": {"agree": 2, "disagree": 0}, "on_each_pair's_order": {"agree": 1, "disagree": 0}, "mean_difference": 0.28, "mean_absolute_difference_as_percent_of_the_mean_size": 3.2, "mean_absolute_difference_in_changes_between_members_as_percent_of_their_mean_size": 1.6}}}, {"quantity": "the adiabatic electron affinity, in eV", "methods_and_checks": ["Single points in PySCF, in a triple-zeta basis with diffuse functions (quadruple zeta for CCSD(T)), on ωB97X-D3(BJ) structures, with a shared spin–orbit shift and, unless the value is vertical, zero-point energy. A member may never have been made. Each ion has the lowest form that any start reached. Other isomers weren't searched for, and may lie lower. The check that follows covers only the members that are marked as within it. On 36 measured adiabatic electron affinities of transition metals' compounds (mostly oxides and carbonyls, with only two halides), ωB97M-V is off by a mean of 0.20 eV (9.8%), which passes the limit of 12% that was set beforehand, as do its trends."], "members": [{"member": "Ta(NEt)H3 (X = NEt, ethylimido)", "ωB97M-V": 0.76, "PBE0-D3(BJ)": 0.68, "r²SCAN-D4": 0.67, "B2GP-PLYP-D3(BJ)": 0.55, "CCSD(T)": 0.7}, {"member": "Ta(NtBu)H3 (X = NtBu, tert-butylimido)", "ωB97M-V": 0.82, "PBE0-D3(BJ)": 0.73, "r²SCAN-D4": 0.73, "B2GP-PLYP-D3(BJ)": 0.6, "CCSD(T)": 0.76}], "agreement": {"margin": 0.05, "all methods": {"on_each_member's_sign": {"agree": 2, "disagree": 0}, "on_each_pair's_order": {"agree": 0, "disagree": 0, "too_close_to_tell": 1}}, "PBE0-D3(BJ) against ωB97M-V": {"on_each_member's_sign": {"agree": 2, "disagree": 0}, "on_each_pair's_order": {"agree": 0, "disagree": 0, "too_close_to_tell": 1}, "mean_difference": -0.085, "mean_absolute_difference_as_percent_of_the_mean_size": 10.8, "mean_absolute_difference_in_changes_between_members_as_percent_of_their_mean_size": 16.7}, "r²SCAN-D4 against ωB97M-V": {"on_each_member's_sign": {"agree": 2, "disagree": 0}, "on_each_pair's_order": {"agree": 1, "disagree": 0}, "mean_difference": -0.09, "mean_absolute_difference_as_percent_of_the_mean_size": 11.4, "mean_absolute_difference_in_changes_between_members_as_percent_of_their_mean_size": 0.0}, "B2GP-PLYP-D3(BJ) against ωB97M-V": {"on_each_member's_sign": {"agree": 2, "disagree": 0}, "on_each_pair's_order": {"agree": 0, "disagree": 0, "too_close_to_tell": 1}, "mean_difference": -0.215, "mean_absolute_difference_as_percent_of_the_mean_size": 27.2, "mean_absolute_difference_in_changes_between_members_as_percent_of_their_mean_size": 16.7}, "CCSD(T) against ωB97M-V": {"on_each_member's_sign": {"agree": 2, "disagree": 0}, "on_each_pair's_order": {"agree": 1, "disagree": 0}, "mean_difference": -0.06, "mean_absolute_difference_as_percent_of_the_mean_size": 7.6, "mean_absolute_difference_in_changes_between_members_as_percent_of_their_mean_size": 0.0}}}, {"quantity": "the peak of the total cross section for ionisation by electrons, in Å²", "methods_and_checks": ["The binary-encounter-Bethe (BEB) model, on PySCF's Hartree–Fock orbitals with its threshold moved to DFT's ionisation energy, or on G₀W₀'s levels from ωB97X-D3(BJ). Both have core potentials beyond Ne. On 1 measured peak cross section of a transition metal's compound, BEB on Hartree–Fock's levels is off by 0.30 Å² (2.0%), but that is too few to judge."], "members": [{"member": "Ta(NEt)H3 (X = NEt, ethylimido)", "BEB on Hartree–Fock's levels": 13.5, "BEB on G₀W₀'s levels": 14.7}, {"member": "Ta(NtBu)H3 (X = NtBu, tert-butylimido)", "BEB on Hartree–Fock's levels": 18.5, "BEB on G₀W₀'s levels": 20.4}], "agreement": {"BEB on G₀W₀'s levels against BEB on Hartree–Fock's levels": {"on_each_member's_sign": {"agree": 2, "disagree": 0}, "on_each_pair's_order": {"agree": 1, "disagree": 0}, "mean_difference": 1.55, "mean_absolute_difference_as_percent_of_the_mean_size": 9.7, "mean_absolute_difference_in_changes_between_members_as_percent_of_their_mean_size": 14.0}}}, {"quantity": "the mean static electronic polarisability, in Å³", "methods_and_checks": ["ωB97M-V without its VV10 term, in PySCF, with all electrons in x2c-TZVPPall and diffuse functions. The polarisability is the electronic part alone, from the dipole in small static fields. The check that follows covers only the members that are marked as within it. On 16 measured polarisabilities (of hydrides, halides, three metallocenes and OsO4), ωB97M-V is off by a mean of 0.31 Å³ (3.6%), which passes the limit of 6% that was set beforehand, as do its trends."], "members": [{"member": "Ta(NEt)H3 (X = NEt, ethylimido)", "ωB97M-V": 12.0}, {"member": "Ta(NtBu)H3 (X = NtBu, tert-butylimido)", "ωB97M-V": 15.7}]}]}